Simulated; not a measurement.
{"formula": "CuNiSe2", "space_group": "P-1", "property": "electric field gradients and quadrupole couplings", "method": {"name": "r²SCAN", "program": "our DFT code", "known_error": "In our tests on 74 crystals, none a known magnet or with a U, 83 quadrupole couplings lay typically 10% from the measured ones, but small ones can be far off, and in four salts with nearly degenerate d orbitals Fe's Mössbauer splittings were mostly 1.6 to 3 times too large."}, "notes": ["The gradients are for atoms at rest. Vzz is the tensor's principal value of largest size. A coupling is the size of eQVzz/h, for the isotope's tabulated quadrupole moment Q (Stone, IAEA, INDC(NDS)-0833, 2021). A site's number counts its element's sites in the structure's order.", "The gradient at Ni is less sure than the known error says. In our repeats of gradients over 0.3 × 10²¹ V/m² that passed our other checks, our DFT code's and VASP's sizes differed by over a quarter at 17 of 48 sites of Ni and 12 of 44 of Ir, against 4% of all others.", "The gradients are those of the magnetic state, whose order, uneven filling of the orbitals or slight distortion can give a site a gradient or an asymmetry that the structure's symmetry forbids. Where it makes a site's atoms differ, the largest is given. An NQR line leaves out the hyperfine field of that order, which would split it.", "The remaining notes are on the crystal's structure and ground state.", "Without a U, r²SCAN can turn an insulating sulfide or selenide with moments into a metal, as r²SCAN did GaV₄S₈ in our tests, though most such metals had no gap in HSE06 either."], "caution": "Some of these results are doubtful; see the notes after them.", "structure": {"cell": {"a": 3.974, "b": 6.114, "c": 6.201, "alpha": 102.29, "beta": 95.37, "gamma": 99.6}, "sites": [["Cu", "2i", 0.0029, 0.12, 0.203], ["Ni", "2i", 0.3307, 0.5304, 0.2342], ["Se", "2i", 0.1275, 0.2844, 0.8735], ["Se", "2i", 0.4317, 0.7419, 0.6079]], "relaxed_in": "r²SCAN", "starting_structure": "a calculated one from the Alexandria database"}, "values": {"sites": {"Cu": {"Vzz_1e21_V_per_m2": 2.95, "asymmetry": 0.79, "Vzz_axis": "at 88° to its shortest bond (to Se)", "isotope": "63Cu", "quadrupole_coupling_size_MHz": 15.7, "highest_NQR_line_MHz": 8.64}, "Ni": {"Vzz_1e21_V_per_m2": -2.78, "asymmetry": 0.97, "isotope": "61Ni", "quadrupole_coupling_size_MHz": 10.9, "highest_NQR_line_MHz": 6.23}, "Se1": {"Vzz_1e21_V_per_m2": -3.95, "asymmetry": 0.76}, "Se2": {"Vzz_1e21_V_per_m2": -12.2, "asymmetry": 0.71}}}, "ground_state": {"method": "r²SCAN", "program": "our DFT code", "energy_above_hull_meV_per_atom": 33, "magnetic_order": "antiferromagnetic"}, "notes_on_the_results": {"notes": ["By Löwdin's projections, Cu's d orbitals hold 9.71 electrons, and dxy + dx²−y² − (dxz + dyz)/2 − dz² is +0.04, with z along the axis of Vzz. These counts move charge from anions to cations, so they compare only between sites with like neighbours, and to about 0.03 electron. A positive imbalance makes Vzz more positive, but uneven p orbitals, which aren't counted, often outweigh it.", "At Ni, Se1 and Se2, a coarser mesh of k-points may change the gradient by up to a quarter, or by 0.04 × 10²¹ V/m² where it is small.", "Where the asymmetry is near 1, Vzz's sign and axis say little.", "The remaining notes are on the crystal's structure and ground state.", "DFT often gives a metal weak moments that the real one lacks, so this one's may not be real."]}, "run_times": {"this_property": ["Our DFT code, r²SCAN single point with electric field gradients, 2 runs (16 atoms, spin-polarised): 2.8 min (392 k-points) and 5.9 min (720 k-points) on 16 vCPUs (AMD EPYC).", "Our DFT code, r²SCAN single point (16 atoms, 336 k-points, spin-polarised): 3.2 min on 16 vCPUs (AMD EPYC).", "Together these used 3.2 vCPU-hours."]}}